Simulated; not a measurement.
{"material": "amorphous AlNbO₄ on 4H-SiC", "family": "amorphous insulators on GaN and silicon carbide", "design": {"channel": "4H-SiC", "host": "Nb", "guest": "Al", "share": 0.5, "nitrogen": 0}, "what": "one periodic stack of amorphous AlNbO₄ and 4H-SiC(0001), with two interfaces", "formula": "Al17Nb17C120H24O80Si120", "method": "Quenched from the melt with the learned potential PET-MAD, and partly relaxed in r²SCAN with the channel's inner planes held. The barriers use this stack's line-up, HSE06 edges for the channel, and dielectric-dependent PBE0 edges for the vibrating glass. The channel is two mirrored halves, whose backs are capped with hydrogen and face each other across a gap.", "check_against_measurements": {"summary": "Barriers for holes were compared with 18 photoemission values from three groups, mostly of simple oxides on GaN. A change of insulator within one group's values was 0.63 eV off, against 1.03 eV for predicting no change, but among the metal oxides alone it was hardly better than predicting no change. Barriers for electrons failed the same check (1.6 eV off, no better than no change), and oxynitrides, the interface's own dipole and the other properties are unchecked.", "properties": {"barrier for holes": {"bar": "missed, with an error in a change of 0.63 eV, where 0.5 was allowed and predicting no change gives 1.03", "least_change_taken_as_resolved": "0.65 eV"}}, "failed": {"barrier for electrons": "an error in a change of 1.63 eV, against a bar of 0.50 and 1.60 for predicting no change"}}, "known_limit": "Against 12 measured cases on GaN and SiC, ten of this method's conduction edges were within about 0.8 eV, as often high as low. MgO's was about 3 eV too low, and that of an oxide of Al and Ti 1.5 eV too high. So a change in the barrier for electrons between insulators was no better than predicting none.", "caveats": ["By our own rule, a cell is partly crystallised if its cations' strongest Bragg peak is over half a perfect crystal's. Glassy ones have 0.15 to 0.4 of it, and some lie between.", "The hybrid's gaps of these glasses can miss those of real films by about 2 eV either way. Silica's is 9.9 eV against a measured 8.9 (Afanas'ev and Stesmans, 2000), and MgO's barriers on GaN are 2.3 eV for holes and 0.1 for electrons, against a measured 1.2 and 2.8 (Supardan and colleagues, 2019)."], "against_photoemission": "This very pair wasn't compared. In the check's Al₂O₃ on 4H-SiC, the insulator's conduction edge over the channel's valence edge is 0.82 eV below one group's measured value, and the barrier for holes is 0.71 eV above one group's measured value. In the check's Al₂Hf₂O₇ on 4H-SiC, the insulator's conduction edge over the channel's valence edge is 0.24 eV below one group's measured value, and the barrier for holes is 1.01 eV above one group's measured value. This design may miss by another amount.", "quench_ps": 13.8, "partly_crystallised": false, "strongest_bragg_peak_of_the_cations": 0.341, "barriers_ev": {"electrons": 0.064, "holes": 2.664}, "r2scan_gap_at_one_k_point_ev": 1.879, "largest_force_left_ev_angstrom": 0.152, "structure_from_learned_potential": {"lattice_angstrom": [[9.228, 5.328, 0.0], [-9.228, 5.328, 0.0], [0.0, 0.0, 46.178]], "sites_fractional": [["Si", 0.9988, 0.5026, 0.5928], ["Si", 0.1602, 0.8314, 0.5946], ["Si", 0.9988, 0.0037, 0.5938], ["Si", 0.1662, 0.3354, 0.5945], ["Si", 0.328, 0.6629, 0.5947], ["Si", 0.3364, 0.1683, 0.5949], ["Si", 0.5, 0.5034, 0.596], ["Si", 0.6657, 0.8376, 0.5922], ["Si", 0.4971, 0.9965, 0.593], ["Si", 0.6661, 0.3318, 0.5936], ["Si", 0.8316, 0.6749, 0.595], ["Si", 0.835, 0.1681, 0.5928], ["C", 0.1646, 0.6682, 0.5799], ["C", 0.3302, 0.9989, 0.5808], ["C", 0.1688, 0.1689, 0.5813], ["C", 0.3328, 0.4992, 0.5805], ["C", 0.495, 0.8307, 0.5799], ["C", 0.5008, 0.3355, 0.5811], ["C", 0.6648, 0.6679, 0.5802], ["C", 0.8349, 0.0038, 0.5787], ["C", 0.6658, 0.1652, 0.5799], ["C", 0.8309, 0.5037, 0.5811], ["C", 0.9983, 0.8367, 0.5801], ["C", 0.0005, 0.3362, 0.5795], ["Si", 0.1665, 0.6671, 0.5392], ["Si", 0.3322, 0.9995, 0.5394], ["Si", 0.1673, 0.1672, 0.5396], ["Si", 0.3334, 0.4998, 0.5396], ["Si", 0.4986, 0.8324, 0.5391], ["Si", 0.5, 0.334, 0.5397], ["Si", 0.6662, 0.6663, 0.5394], ["Si", 0.8339, 0.0008, 0.5386], ["Si", 0.6665, 0.1662, 0.5389], ["Si", 0.8327, 0.501, 0.5395], ["Si", 0.9995, 0.8338, 0.5393], ["Si", 0.0005, 0.334, 0.5389], ["C", 0.1667, 0.5, 0.5254], ["C", 0.3333, 0.8333, 0.5254], ["C", 0.1667, 1.0, 0.5254], ["C", 0.3333, 0.3333, 0.5254], ["C", 0.5, 0.6667, 0.5254], ["C", 0.5, 0.1667, 0.5254], ["C", 0.6667, 0.5, 0.5254], ["C", 0.8333, 0.8333, 0.5254], ["C", 0.6667, 1.0, 0.5254], ["C", 0.8333, 0.3333, 0.5254], ["C", 0.0, 0.6667, 0.5254], ["C", 0.0, 0.1667, 0.5254], ["Si", 0.1667, 0.5, 0.4844], ["Si", 0.3333, 0.8333, 0.4844], ["Si", 0.1667, 1.0, 0.4844], ["Si", 0.3333, 0.3333, 0.4844], ["Si", 0.5, 0.6667, 0.4844], ["Si", 0.5, 0.1667, 0.4844], ["Si", 0.6667, 0.5, 0.4844], ["Si", 0.8333, 0.8333, 0.4844], ["Si", 0.6667, 1.0, 0.4844], ["Si", 0.8333, 0.3333, 0.4844], ["Si", 0.0, 0.6667, 0.4844], ["Si", 0.0, 0.1667, 0.4844], ["C", 0.1667, 0.6667, 0.4707], ["C", 0.3333, 0.0, 0.4707], ["C", 0.1667, 0.1667, 0.4707], ["C", 0.3333, 0.5, 0.4707], ["C", 0.5, 0.8333, 0.4707], ["C", 0.5, 0.3333, 0.4707], ["C", 0.6667, 0.6667, 0.4707], ["C", 0.8333, 0.0, 0.4707], ["C", 0.6667, 0.1667, 0.4707], ["C", 0.8333, 0.5, 0.4707], ["C", 0.0, 0.8333, 0.4707], ["C", 0.0, 0.3333, 0.4707], ["Si", 0.1667, 0.6667, 0.4299], ["Si", 0.3333, 0.0, 0.4299], ["Si", 0.1667, 0.1667, 0.4299], ["Si", 0.3333, 0.5, 0.4299], ["Si", 0.5, 0.8333, 0.4299], ["Si", 0.5, 0.3333, 0.4299], ["Si", 0.6667, 0.6667, 0.4299], ["Si", 0.8333, 0.0, 0.4299], ["Si", 0.6667, 0.1667, 0.4299], ["Si", 0.8333, 0.5, 0.4299], ["Si", 0.0, 0.8333, 0.4299], ["Si", 0.0, 0.3333, 0.4299], ["C", 1.0, 0.5, 0.4164], ["C", 0.1667, 0.8333, 0.4164], ["C", 0.0, 0.0, 0.4164], ["C", 0.1667, 0.3333, 0.4164], ["C", 0.3333, 0.6667, 0.4164], ["C", 0.3333, 0.1667, 0.4164], ["C", 0.5, 0.5, 0.4164], ["C", 0.6667, 0.8333, 0.4164], ["C", 0.5, 1.0, 0.4164], ["C", 0.6667, 0.3333, 0.4164], ["C", 0.8333, 0.6667, 0.4164], ["C", 0.8333, 0.1667, 0.4164], ["Si", 1.0, 0.5, 0.3753], ["Si", 0.1667, 0.8333, 0.3753], ["Si", 0.0, 0.0, 0.3753], ["Si", 0.1667, 0.3333, 0.3753], ["Si", 0.3333, 0.6667, 0.3753], ["Si", 0.3333, 0.1667, 0.3753], ["Si", 0.5, 0.5, 0.3753], ["Si", 0.6667, 0.8333, 0.3753], ["Si", 0.5, 1.0, 0.3753], ["Si", 0.6667, 0.3333, 0.3753], ["Si", 0.8333, 0.6667, 0.3753], ["Si", 0.8333, 0.1667, 0.3753], ["C", 0.1667, 0.6667, 0.3617], ["C", 0.3333, 0.0, 0.3617], ["C", 0.1667, 0.1667, 0.3617], ["C", 0.3333, 0.5, 0.3617], ["C", 0.5, 0.8333, 0.3617], ["C", 0.5, 0.3333, 0.3617], ["C", 0.6667, 0.6667, 0.3617], ["C", 0.8333, 0.0, 0.3617], ["C", 0.6667, 0.1667, 0.3617], ["C", 0.8333, 0.5, 0.3617], ["C", 0.0, 0.8333, 0.3617], ["C", 0.0, 0.3333, 0.3617], ["H", 0.1667, 0.6667, 0.3385], ["H", 0.3333, 0.0, 0.3385], ["H", 0.1667, 0.1667, 0.3385], ["H", 0.3333, 0.5, 0.3385], ["H", 0.5, 0.8333, 0.3385], ["H", 0.5, 0.3333, 0.3385], ["H", 0.6667, 0.6667, 0.3385], ["H", 0.8333, 0.0, 0.3385], ["H", 0.6667, 0.1667, 0.3385], ["H", 0.8333, 0.5, 0.3385], ["H", 0.0, 0.8333, 0.3385], ["H", 0.0, 0.3333, 0.3385], ["Si", 0.9975, 0.504, 0.0], ["Si", 0.1675, 0.8372, 0.9995], ["Si", 0.0051, 0.0059, 0.0016], ["Si", 0.1673, 0.3358, 0.9996], ["Si", 0.3289, 0.6695, 0.9998], ["Si", 0.3372, 0.1789, 0.9984], ["Si", 0.5062, 0.508, 0.9995], ["Si", 0.6684, 0.8379, 0.0004], ["Si", 0.506, 0.0039, 0.9972], ["Si", 0.6686, 0.337, 1.0], ["Si", 0.8372, 0.6777, 0.0008], ["Si", 0.8355, 0.1685, 0.9993], ["C", 0.1646, 0.6699, 0.0139], ["C", 0.3373, 0.0068, 0.0106], ["C", 0.1708, 0.1721, 0.0144], ["C", 0.3361, 0.5049, 0.0123], ["C", 0.4991, 0.8355, 0.0129], ["C", 0.5032, 0.3395, 0.0133], ["C", 0.6681, 0.6721, 0.0141], ["C", 0.8354, 0.0027, 0.014], ["C", 0.6686, 0.1702, 0.0131], ["C", 0.8328, 0.5052, 0.0134], ["C", 0.0047, 0.8388, 0.0146], ["C", 0.0004, 0.3378, 0.0129], ["Si", 0.1661, 0.6672, 0.0546], ["Si", 0.3343, 0.0015, 0.0533], ["Si", 0.1677, 0.1676, 0.0547], ["Si", 0.3341, 0.501, 0.0539], ["Si", 0.4997, 0.8338, 0.0541], ["Si", 0.5003, 0.3341, 0.0543], ["Si", 0.6666, 0.6675, 0.0547], ["Si", 0.8335, 0.0005, 0.0546], ["Si", 0.6667, 0.167, 0.054], ["Si", 0.8332, 0.5007, 0.0544], ["Si", 0.0011, 0.8342, 0.0549], ["Si", 0.9998, 0.3339, 0.0541], ["C", 0.1667, 0.5, 0.068], ["C", 0.3333, 0.8333, 0.068], ["C", 0.1667, 1.0, 0.068], ["C", 0.3333, 0.3333, 0.068], ["C", 0.5, 0.6667, 0.068], ["C", 0.5, 0.1667, 0.068], ["C", 0.6667, 0.5, 0.068], ["C", 0.8333, 0.8333, 0.068], ["C", 0.6667, 1.0, 0.068], ["C", 0.8333, 0.3333, 0.068], ["C", 0.0, 0.6667, 0.068], ["C", 0.0, 0.1667, 0.068], ["Si", 0.1667, 0.5, 0.109], ["Si", 0.3333, 0.8333, 0.109], ["Si", 0.1667, 1.0, 0.109], ["Si", 0.3333, 0.3333, 0.109], ["Si", 0.5, 0.6667, 0.109], ["Si", 0.5, 0.1667, 0.109], ["Si", 0.6667, 0.5, 0.109], ["Si", 0.8333, 0.8333, 0.109], ["Si", 0.6667, 1.0, 0.109], ["Si", 0.8333, 0.3333, 0.109], ["Si", 0.0, 0.6667, 0.109], ["Si", 0.0, 0.1667, 0.109], ["C", 0.1667, 0.6667, 0.1227], ["C", 0.3333, 0.0, 0.1227], ["C", 0.1667, 0.1667, 0.1227], ["C", 0.3333, 0.5, 0.1227], ["C", 0.5, 0.8333, 0.1227], ["C", 0.5, 0.3333, 0.1227], ["C", 0.6667, 0.6667, 0.1227], ["C", 0.8333, 0.0, 0.1227], ["C", 0.6667, 0.1667, 0.1227], ["C", 0.8333, 0.5, 0.1227], ["C", 0.0, 0.8333, 0.1227], ["C", 0.0, 0.3333, 0.1227], ["Si", 0.1667, 0.6667, 0.1636], ["Si", 0.3333, 0.0, 0.1636], ["Si", 0.1667, 0.1667, 0.1636], ["Si", 0.3333, 0.5, 0.1636], ["Si", 0.5, 0.8333, 0.1636], ["Si", 0.5, 0.3333, 0.1636], ["Si", 0.6667, 0.6667, 0.1636], ["Si", 0.8333, 0.0, 0.1636], ["Si", 0.6667, 0.1667, 0.1636], ["Si", 0.8333, 0.5, 0.1636], ["Si", 0.0, 0.8333, 0.1636], ["Si", 0.0, 0.3333, 0.1636], ["C", 1.0, 0.5, 0.1771], ["C", 0.1667, 0.8333, 0.1771], ["C", 0.0, 0.0, 0.1771], ["C", 0.1667, 0.3333, 0.1771], ["C", 0.3333, 0.6667, 0.1771], ["C", 0.3333, 0.1667, 0.1771], ["C", 0.5, 0.5, 0.1771], ["C", 0.6667, 0.8333, 0.1771], ["C", 0.5, 1.0, 0.1771], ["C", 0.6667, 0.3333, 0.1771], ["C", 0.8333, 0.6667, 0.1771], ["C", 0.8333, 0.1667, 0.1771], ["Si", 1.0, 0.5, 0.2181], ["Si", 0.1667, 0.8333, 0.2181], ["Si", 0.0, 0.0, 0.2181], ["Si", 0.1667, 0.3333, 0.2181], ["Si", 0.3333, 0.6667, 0.2181], ["Si", 0.3333, 0.1667, 0.2181], ["Si", 0.5, 0.5, 0.2181], ["Si", 0.6667, 0.8333, 0.2181], ["Si", 0.5, 1.0, 0.2181], ["Si", 0.6667, 0.3333, 0.2181], ["Si", 0.8333, 0.6667, 0.2181], ["Si", 0.8333, 0.1667, 0.2181], ["C", 0.1667, 0.6667, 0.2318], ["C", 0.3333, 0.0, 0.2318], ["C", 0.1667, 0.1667, 0.2318], ["C", 0.3333, 0.5, 0.2318], ["C", 0.5, 0.8333, 0.2318], ["C", 0.5, 0.3333, 0.2318], ["C", 0.6667, 0.6667, 0.2318], ["C", 0.8333, 0.0, 0.2318], ["C", 0.6667, 0.1667, 0.2318], ["C", 0.8333, 0.5, 0.2318], ["C", 0.0, 0.8333, 0.2318], ["C", 0.0, 0.3333, 0.2318], ["H", 0.1667, 0.6667, 0.2549], ["H", 0.3333, 0.0, 0.2549], ["H", 0.1667, 0.1667, 0.2549], ["H", 0.3333, 0.5, 0.2549], ["H", 0.5, 0.8333, 0.2549], ["H", 0.5, 0.3333, 0.2549], ["H", 0.6667, 0.6667, 0.2549], ["H", 0.8333, 0.0, 0.2549], ["H", 0.6667, 0.1667, 0.2549], ["H", 0.8333, 0.5, 0.2549], ["H", 0.0, 0.8333, 0.2549], ["H", 0.0, 0.3333, 0.2549], ["O", 0.3376, 0.3774, 0.7314], ["O", 0.2401, 0.9605, 0.778], ["O", 0.8526, 0.1834, 0.6286], ["O", 0.6728, 0.601, 0.7444], ["O", 0.1074, 0.1937, 0.6902], ["Al", 0.5018, 0.5638, 0.6665], ["O", 0.1046, 0.5259, 0.8501], ["O", 0.8429, 0.4875, 0.6732], ["O", 0.8271, 0.1507, 0.9646], ["O", 0.3102, 0.7269, 0.9077], ["O", 0.5747, 0.505, 0.6959], ["O", 0.3537, 0.0086, 0.682], ["O", 0.6457, 0.7979, 0.7878], ["O", 0.7492, 0.9755, 0.8374], ["O", 0.3564, 0.1662, 0.6306], ["O", 0.0864, 0.3998, 0.793], ["Nb", 0.745, 0.8605, 0.8821], ["Nb", 0.4707, 0.1161, 0.6557], ["Nb", 0.8385, 0.4253, 0.9294], ["O", 0.8103, 0.8552, 0.7276], ["O", 0.1521, 0.8256, 0.9634], ["O", 0.3694, 0.6596, 0.8155], ["O", 0.0264, 0.0125, 0.9663], ["Nb", 0.0403, 0.7721, 0.8009], ["O", 0.3697, 0.1543, 0.8209], ["Nb", 0.1204, 0.4127, 0.8819], ["O", 0.7496, 0.2507, 0.9175], ["O", 0.6666, 0.1801, 0.6795], ["Al", 0.0965, 0.1035, 0.8909], ["O", 0.0562, 0.1198, 0.8142], ["Al", 0.1822, 0.0839, 0.83], ["O", 0.1048, 0.4149, 0.7289], ["O", 0.0042, 0.3433, 0.6702], ["O", 0.0314, 0.1563, 0.7472], ["O", 0.3477, 0.2174, 0.9627], ["O", 0.8414, 0.7036, 0.6306], ["O", 0.9207, 0.8033, 0.7767], ["Al", 0.756, 0.7704, 0.7633], ["O", 0.6702, 0.8392, 0.9643], ["O", 0.313, 0.4992, 0.6778], ["O", 0.8424, 0.7109, 0.9662], ["O", 0.1411, 0.6771, 0.7934], ["O", 0.987, 0.0117, 0.6295], ["Al", 0.8416, 0.6568, 0.8987], ["Nb", 0.6692, 0.1953, 0.727], ["O", 0.1345, 0.0263, 0.9207], ["O", 0.7144, 0.5172, 0.9246], ["O", 0.018, 0.2524, 0.859], ["O", 0.495, 0.9695, 0.8077], ["Nb", 0.5168, 0.4033, 0.7356], ["O", 0.7134, 0.9743, 0.9098], ["O", 0.5351, 0.5203, 0.9633], ["Nb", 0.4213, 0.0862, 0.787], ["Nb", 0.4457, 0.226, 0.8712], ["Nb", 0.8101, 0.4459, 0.8456], ["O", 0.9852, 0.5127, 0.9641], ["O", 0.6708, 0.3111, 0.6292], ["Nb", 0.1708, 0.6761, 0.9354], ["O", 0.885, 0.5989, 0.8192], ["O", 0.4909, 0.2808, 0.7686], ["O", 0.664, 0.7359, 0.6742], ["Al", 0.6814, 0.6945, 0.943], ["O", 0.1647, 0.3209, 0.9653], ["O", 0.1349, 0.8154, 0.6299], ["O", 0.5549, 0.274, 0.7139], ["O", 0.8618, 0.5027, 0.8847], ["O", 0.5018, 0.5067, 0.631], ["O", 0.8398, 0.147, 0.7857], ["O", 0.1511, 0.33, 0.6303], ["O", 0.8032, 0.1215, 0.7205], ["Al", 0.1619, 0.1808, 0.9444], ["O", 0.9383, 0.9856, 0.8738], ["Al", 0.18, 0.5143, 0.6538], ["O", 0.9943, 0.5025, 0.6288], ["O", 0.4589, 0.2987, 0.9086], ["Al", 0.4341, 0.6775, 0.8913], ["Al", 0.8039, 0.8527, 0.649], ["O", 0.135, 0.6393, 0.6744], ["Nb", 0.9867, 0.3067, 0.7592], ["O", 0.0522, 0.4831, 0.9154], ["Al", 0.7382, 0.6847, 0.7035], ["Nb", 0.5451, 0.8294, 0.818], ["Nb", 0.0043, 0.6828, 0.6598], ["Al", 0.5265, 0.3641, 0.9435], ["O", 0.6644, 0.3429, 0.964], ["O", 0.5414, 0.7838, 0.8615], ["O", 0.9202, 0.754, 0.687], ["Nb", 0.9018, 0.1493, 0.8232], ["O", 0.0152, 0.7129, 0.9192], ["O", 0.8204, 0.3406, 0.7485], ["O", 0.4892, 0.995, 0.6289], ["O", 0.5722, 0.6889, 0.9126], ["O", 0.8682, 0.013, 0.6731], ["O", 0.1233, 0.2551, 0.9108], ["Al", 0.0103, 0.863, 0.9413], ["Nb", 0.8268, 0.3245, 0.6567], ["O", 0.2939, 0.6652, 0.9647], ["O", 0.6125, 0.3729, 0.8491], ["Al", 0.1781, 0.5623, 0.8143], ["O", 0.6761, 0.8549, 0.6263], ["O", 0.1069, 0.8957, 0.8317], ["Nb", 0.927, 0.0522, 0.7132], ["O", 0.8411, 0.8071, 0.9194], ["O", 0.5413, 0.0685, 0.7527], ["O", 0.4676, 0.0791, 0.8752], ["O", 0.7633, 0.6965, 0.8696], ["O", 0.3168, 0.4995, 0.8794], ["Al", 0.2114, 0.3727, 0.7056], ["O", 0.2349, 0.1603, 0.8648], ["Al", 0.6828, 0.0089, 0.9452], ["O", 0.3076, 0.6416, 0.6292], ["O", 0.8236, 0.2919, 0.8329], ["O", 0.5276, 0.9985, 0.9625], ["Al", 0.0102, 0.1748, 0.6521]]}, "structure_after_r2scan": {"lattice_angstrom": [[9.228, 5.328, 0.0], [-9.228, 5.328, 0.0], [0.0, 0.0, 46.178]], "sites_fractional": [["Si", 0.9973, 0.5001, 0.5924], ["Si", 0.1618, 0.8298, 0.5933], ["Si", 0.9979, 1.0, 0.5929], ["Si", 0.1647, 0.3318, 0.5945], ["Si", 0.3273, 0.6583, 0.5948], ["Si", 0.3354, 0.1653, 0.5942], ["Si", 0.499, 0.4985, 0.5961], ["Si", 0.6644, 0.8339, 0.5919], ["Si", 0.496, 0.9931, 0.5931], ["Si", 0.6653, 0.3291, 0.5936], ["Si", 0.8318, 0.6706, 0.5939], ["Si", 0.8342, 0.1654, 0.5932], ["C", 0.1646, 0.6653, 0.5799], ["C", 0.3305, 0.997, 0.5804], ["C", 0.1679, 0.1663, 0.5812], ["C", 0.3323, 0.4957, 0.5807], ["C", 0.4937, 0.8275, 0.5801], ["C", 0.5005, 0.3326, 0.581], ["C", 0.6637, 0.6643, 0.5802], ["C", 0.8335, 0.0012, 0.5787], ["C", 0.665, 0.1625, 0.5803], ["C", 0.8297, 0.4999, 0.5807], ["C", 0.9987, 0.8339, 0.5796], ["C", 0.9995, 0.3338, 0.5798], ["Si", 0.1666, 0.6664, 0.539], ["Si", 0.3325, 0.9992, 0.5392], ["Si", 0.1672, 0.1669, 0.5395], ["Si", 0.3333, 0.4991, 0.5396], ["Si", 0.4982, 0.8318, 0.5391], ["Si", 0.5002, 0.3336, 0.5395], ["Si", 0.6658, 0.6656, 0.5393], ["Si", 0.8336, 0.0006, 0.5386], ["Si", 0.6664, 0.1656, 0.5391], ["Si", 0.8322, 0.5001, 0.5392], ["Si", 0.9996, 0.8335, 0.5389], ["Si", 0.0003, 0.3336, 0.539], ["C", 0.1667, 0.5, 0.5254], ["C", 0.3333, 0.8333, 0.5254], ["C", 0.1667, 1.0, 0.5254], ["C", 0.3333, 0.3333, 0.5254], ["C", 0.5, 0.6667, 0.5254], ["C", 0.5, 0.1667, 0.5254], ["C", 0.6667, 0.5, 0.5254], ["C", 0.8333, 0.8333, 0.5254], ["C", 0.6667, 1.0, 0.5254], ["C", 0.8333, 0.3333, 0.5254], ["C", 0.0, 0.6667, 0.5254], ["C", 0.0, 0.1667, 0.5254], ["Si", 0.1667, 0.5, 0.4844], ["Si", 0.3333, 0.8333, 0.4844], ["Si", 0.1667, 1.0, 0.4844], ["Si", 0.3333, 0.3333, 0.4844], ["Si", 0.5, 0.6667, 0.4844], ["Si", 0.5, 0.1667, 0.4844], ["Si", 0.6667, 0.5, 0.4844], ["Si", 0.8333, 0.8333, 0.4844], ["Si", 0.6667, 1.0, 0.4844], ["Si", 0.8333, 0.3333, 0.4844], ["Si", 0.0, 0.6667, 0.4844], ["Si", 0.0, 0.1667, 0.4844], ["C", 0.1667, 0.6667, 0.4707], ["C", 0.3333, 0.0, 0.4707], ["C", 0.1667, 0.1667, 0.4707], ["C", 0.3333, 0.5, 0.4707], ["C", 0.5, 0.8333, 0.4707], ["C", 0.5, 0.3333, 0.4707], ["C", 0.6667, 0.6667, 0.4707], ["C", 0.8333, 0.0, 0.4707], ["C", 0.6667, 0.1667, 0.4707], ["C", 0.8333, 0.5, 0.4707], ["C", 0.0, 0.8333, 0.4707], ["C", 0.0, 0.3333, 0.4707], ["Si", 0.1667, 0.6667, 0.4299], ["Si", 0.3333, 0.0, 0.4299], ["Si", 0.1667, 0.1667, 0.4299], ["Si", 0.3333, 0.5, 0.4299], ["Si", 0.5, 0.8333, 0.4299], ["Si", 0.5, 0.3333, 0.4299], ["Si", 0.6667, 0.6667, 0.4299], ["Si", 0.8333, 0.0, 0.4299], ["Si", 0.6667, 0.1667, 0.4299], ["Si", 0.8333, 0.5, 0.4299], ["Si", 0.0, 0.8333, 0.4299], ["Si", 0.0, 0.3333, 0.4299], ["C", 1.0, 0.5, 0.4164], ["C", 0.1667, 0.8333, 0.4164], ["C", 0.0, 0.0, 0.4164], ["C", 0.1667, 0.3333, 0.4164], ["C", 0.3333, 0.6667, 0.4164], ["C", 0.3333, 0.1667, 0.4164], ["C", 0.5, 0.5, 0.4164], ["C", 0.6667, 0.8333, 0.4164], ["C", 0.5, 1.0, 0.4164], ["C", 0.6667, 0.3333, 0.4164], ["C", 0.8333, 0.6667, 0.4164], ["C", 0.8333, 0.1667, 0.4164], ["Si", 1.0, 0.5, 0.3753], ["Si", 0.1667, 0.8333, 0.3753], ["Si", 0.0, 0.0, 0.3753], ["Si", 0.1667, 0.3333, 0.3753], ["Si", 0.3333, 0.6667, 0.3753], ["Si", 0.3333, 0.1667, 0.3753], ["Si", 0.5, 0.5, 0.3753], ["Si", 0.6667, 0.8333, 0.3753], ["Si", 0.5, 1.0, 0.3753], ["Si", 0.6667, 0.3333, 0.3753], ["Si", 0.8333, 0.6667, 0.3753], ["Si", 0.8333, 0.1667, 0.3753], ["C", 0.1667, 0.6667, 0.3617], ["C", 0.3333, 0.0, 0.3617], ["C", 0.1667, 0.1667, 0.3617], ["C", 0.3333, 0.5, 0.3617], ["C", 0.5, 0.8333, 0.3617], ["C", 0.5, 0.3333, 0.3617], ["C", 0.6667, 0.6667, 0.3617], ["C", 0.8333, 0.0, 0.3617], ["C", 0.6667, 0.1667, 0.3617], ["C", 0.8333, 0.5, 0.3617], ["C", 0.0, 0.8333, 0.3617], ["C", 0.0, 0.3333, 0.3617], ["H", 0.1667, 0.6667, 0.3385], ["H", 0.3333, 0.0, 0.3385], ["H", 0.1667, 0.1667, 0.3385], ["H", 0.3333, 0.5, 0.3385], ["H", 0.5, 0.8333, 0.3385], ["H", 0.5, 0.3333, 0.3385], ["H", 0.6667, 0.6667, 0.3385], ["H", 0.8333, 0.0, 0.3385], ["H", 0.6667, 0.1667, 0.3385], ["H", 0.8333, 0.5, 0.3385], ["H", 0.0, 0.8333, 0.3385], ["H", 0.0, 0.3333, 0.3385], ["Si", 0.9975, 0.4998, 0.0003], ["Si", 0.1664, 0.8331, 0.9997], ["Si", 0.0039, 0.0018, 0.0018], ["Si", 0.1665, 0.3312, 0.9993], ["Si", 0.3285, 0.6659, 0.9999], ["Si", 0.3368, 0.1742, 0.9987], ["Si", 0.5058, 0.5036, 0.9993], ["Si", 0.6679, 0.8343, 0.0006], ["Si", 0.5061, 0.0005, 0.9972], ["Si", 0.6688, 0.333, 0.0001], ["Si", 0.8365, 0.6737, 0.001], ["Si", 0.8351, 0.1654, 0.9993], ["C", 0.1644, 0.6667, 0.0139], ["C", 0.3369, 0.0031, 0.0104], ["C", 0.1701, 0.1684, 0.0144], ["C", 0.3356, 0.501, 0.0119], ["C", 0.4987, 0.8323, 0.0128], ["C", 0.5031, 0.336, 0.0131], ["C", 0.6675, 0.6685, 0.014], ["C", 0.835, 1.0, 0.014], ["C", 0.6685, 0.1672, 0.0131], ["C", 0.8328, 0.5022, 0.0132], ["C", 0.0038, 0.8353, 0.0147], ["C", 0.0007, 0.3344, 0.0128], ["Si", 0.1659, 0.6666, 0.0546], ["Si", 0.3342, 0.0008, 0.0533], ["Si", 0.1676, 0.167, 0.0547], ["Si", 0.334, 0.5002, 0.0538], ["Si", 0.4996, 0.8331, 0.054], ["Si", 0.5003, 0.3336, 0.0543], ["Si", 0.6664, 0.6668, 0.0547], ["Si", 0.8335, 0.0, 0.0546], ["Si", 0.6667, 0.1665, 0.054], ["Si", 0.8331, 0.5002, 0.0544], ["Si", 0.0009, 0.8336, 0.055], ["Si", 0.9998, 0.3332, 0.0541], ["C", 0.1667, 0.5, 0.068], ["C", 0.3333, 0.8333, 0.068], ["C", 0.1667, 1.0, 0.068], ["C", 0.3333, 0.3333, 0.068], ["C", 0.5, 0.6667, 0.068], ["C", 0.5, 0.1667, 0.068], ["C", 0.6667, 0.5, 0.068], ["C", 0.8333, 0.8333, 0.068], ["C", 0.6667, 1.0, 0.068], ["C", 0.8333, 0.3333, 0.068], ["C", 0.0, 0.6667, 0.068], ["C", 0.0, 0.1667, 0.068], ["Si", 0.1667, 0.5, 0.109], ["Si", 0.3333, 0.8333, 0.109], ["Si", 0.1667, 1.0, 0.109], ["Si", 0.3333, 0.3333, 0.109], ["Si", 0.5, 0.6667, 0.109], ["Si", 0.5, 0.1667, 0.109], ["Si", 0.6667, 0.5, 0.109], ["Si", 0.8333, 0.8333, 0.109], ["Si", 0.6667, 1.0, 0.109], ["Si", 0.8333, 0.3333, 0.109], ["Si", 0.0, 0.6667, 0.109], ["Si", 0.0, 0.1667, 0.109], ["C", 0.1667, 0.6667, 0.1227], ["C", 0.3333, 0.0, 0.1227], ["C", 0.1667, 0.1667, 0.1227], ["C", 0.3333, 0.5, 0.1227], ["C", 0.5, 0.8333, 0.1227], ["C", 0.5, 0.3333, 0.1227], ["C", 0.6667, 0.6667, 0.1227], ["C", 0.8333, 0.0, 0.1227], ["C", 0.6667, 0.1667, 0.1227], ["C", 0.8333, 0.5, 0.1227], ["C", 0.0, 0.8333, 0.1227], ["C", 0.0, 0.3333, 0.1227], ["Si", 0.1667, 0.6667, 0.1636], ["Si", 0.3333, 0.0, 0.1636], ["Si", 0.1667, 0.1667, 0.1636], ["Si", 0.3333, 0.5, 0.1636], ["Si", 0.5, 0.8333, 0.1636], ["Si", 0.5, 0.3333, 0.1636], ["Si", 0.6667, 0.6667, 0.1636], ["Si", 0.8333, 0.0, 0.1636], ["Si", 0.6667, 0.1667, 0.1636], ["Si", 0.8333, 0.5, 0.1636], ["Si", 0.0, 0.8333, 0.1636], ["Si", 0.0, 0.3333, 0.1636], ["C", 1.0, 0.5, 0.1771], ["C", 0.1667, 0.8333, 0.1771], ["C", 0.0, 0.0, 0.1771], ["C", 0.1667, 0.3333, 0.1771], ["C", 0.3333, 0.6667, 0.1771], ["C", 0.3333, 0.1667, 0.1771], ["C", 0.5, 0.5, 0.1771], ["C", 0.6667, 0.8333, 0.1771], ["C", 0.5, 1.0, 0.1771], ["C", 0.6667, 0.3333, 0.1771], ["C", 0.8333, 0.6667, 0.1771], ["C", 0.8333, 0.1667, 0.1771], ["Si", 1.0, 0.5, 0.2181], ["Si", 0.1667, 0.8333, 0.2181], ["Si", 0.0, 0.0, 0.2181], ["Si", 0.1667, 0.3333, 0.2181], ["Si", 0.3333, 0.6667, 0.2181], ["Si", 0.3333, 0.1667, 0.2181], ["Si", 0.5, 0.5, 0.2181], ["Si", 0.6667, 0.8333, 0.2181], ["Si", 0.5, 1.0, 0.2181], ["Si", 0.6667, 0.3333, 0.2181], ["Si", 0.8333, 0.6667, 0.2181], ["Si", 0.8333, 0.1667, 0.2181], ["C", 0.1667, 0.6667, 0.2318], ["C", 0.3333, 0.0, 0.2318], ["C", 0.1667, 0.1667, 0.2318], ["C", 0.3333, 0.5, 0.2318], ["C", 0.5, 0.8333, 0.2318], ["C", 0.5, 0.3333, 0.2318], ["C", 0.6667, 0.6667, 0.2318], ["C", 0.8333, 0.0, 0.2318], ["C", 0.6667, 0.1667, 0.2318], ["C", 0.8333, 0.5, 0.2318], ["C", 0.0, 0.8333, 0.2318], ["C", 0.0, 0.3333, 0.2318], ["H", 0.1667, 0.6667, 0.2549], ["H", 0.3333, 0.0, 0.2549], ["H", 0.1667, 0.1667, 0.2549], ["H", 0.3333, 0.5, 0.2549], ["H", 0.5, 0.8333, 0.2549], ["H", 0.5, 0.3333, 0.2549], ["H", 0.6667, 0.6667, 0.2549], ["H", 0.8333, 0.0, 0.2549], ["H", 0.6667, 0.1667, 0.2549], ["H", 0.8333, 0.5, 0.2549], ["H", 0.0, 0.8333, 0.2549], ["H", 0.0, 0.3333, 0.2549], ["O", 0.3323, 0.3089, 0.7245], ["O", 0.2205, 0.904, 0.7798], ["O", 0.8523, 0.1806, 0.6293], ["O", 0.6109, 0.5368, 0.7586], ["O", 0.0877, 0.1629, 0.6878], ["Al", 0.5015, 0.5382, 0.6677], ["O", 0.0926, 0.4926, 0.8504], ["O", 0.8457, 0.4948, 0.6738], ["O", 0.8269, 0.1485, 0.9645], ["O", 0.3053, 0.7217, 0.9086], ["O", 0.5825, 0.4895, 0.6988], ["O", 0.3867, 0.056, 0.6852], ["O", 0.6479, 0.7752, 0.7886], ["O", 0.7471, 0.9274, 0.839], ["O", 0.3556, 0.1617, 0.63], ["O", 0.1168, 0.3622, 0.7951], ["Nb", 0.7391, 0.8485, 0.8822], ["Nb", 0.4828, 0.127, 0.6538], ["Nb", 0.8372, 0.4122, 0.9294], ["O", 0.792, 0.7864, 0.7279], ["O", 0.1475, 0.8165, 0.9636], ["O", 0.3721, 0.6276, 0.8183], ["O", 0.024, 0.004, 0.9665], ["Nb", 0.0305, 0.7145, 0.8015], ["O", 0.3764, 0.0934, 0.8233], ["Nb", 0.131, 0.3928, 0.883], ["O", 0.7464, 0.239, 0.9165], ["O", 0.6807, 0.1829, 0.68], ["Al", 0.1058, 0.0921, 0.8901], ["O", 0.0704, 0.058, 0.8168], ["Al", 0.1914, 0.0177, 0.8334], ["O", 0.1155, 0.3675, 0.7323], ["O", 0.0068, 0.3425, 0.6711], ["O", 0.0154, 0.093, 0.7443], ["O", 0.3466, 0.21, 0.9627], ["O", 0.8456, 0.6964, 0.6296], ["O", 0.9017, 0.7367, 0.778], ["Al", 0.7399, 0.7195, 0.7651], ["O", 0.6715, 0.8348, 0.9644], ["O", 0.313, 0.4745, 0.6786], ["O", 0.8414, 0.7045, 0.9661], ["O", 0.1319, 0.6224, 0.7924], ["O", 0.9852, 0.0035, 0.6286], ["Al", 0.8403, 0.6442, 0.8983], ["Nb", 0.6817, 0.1571, 0.7281], ["O", 0.1307, 0.0127, 0.9213], ["O", 0.7136, 0.5051, 0.9239], ["O", 0.0942, 0.2481, 0.8561], ["O", 0.4979, 0.9327, 0.8056], ["Nb", 0.5111, 0.3658, 0.7387], ["O", 0.7166, 0.9673, 0.9101], ["O", 0.5372, 0.513, 0.963], ["Nb", 0.4057, 0.036, 0.786], ["Nb", 0.4564, 0.1789, 0.8741], ["Nb", 0.8306, 0.3975, 0.8488], ["O", 0.9862, 0.5038, 0.9641], ["O", 0.669, 0.3088, 0.6299], ["Nb", 0.1641, 0.6624, 0.9362], ["O", 0.8795, 0.5328, 0.8193], ["O", 0.4487, 0.2165, 0.7683], ["O", 0.6662, 0.7083, 0.6713], ["Al", 0.6835, 0.6898, 0.9436], ["O", 0.1618, 0.3109, 0.9649], ["O", 0.1431, 0.8145, 0.6291], ["O", 0.6416, 0.308, 0.7242], ["O", 0.8652, 0.4917, 0.8854], ["O", 0.4984, 0.491, 0.6313], ["O", 0.8742, 0.1067, 0.7929], ["O", 0.147, 0.3228, 0.6306], ["O", 0.7727, 0.0409, 0.7192], ["Al", 0.1611, 0.1676, 0.9453], ["O", 0.9405, 0.994, 0.8724], ["Al", 0.1888, 0.4998, 0.6544], ["O", 0.9867, 0.5012, 0.6285], ["O", 0.4672, 0.2737, 0.9089], ["Al", 0.4331, 0.6775, 0.8942], ["Al", 0.8027, 0.8362, 0.6468], ["O", 0.1426, 0.6327, 0.6733], ["Nb", 0.0058, 0.2573, 0.7636], ["O", 0.0523, 0.4672, 0.9151], ["Al", 0.7514, 0.6595, 0.6977], ["Nb", 0.5475, 0.8003, 0.8189], ["Nb", 0.0177, 0.6819, 0.658], ["Al", 0.5278, 0.3545, 0.9433], ["O", 0.6651, 0.3346, 0.9638], ["O", 0.5355, 0.7735, 0.864], ["O", 0.9389, 0.7687, 0.6844], ["Nb", 0.9309, 0.1003, 0.8306], ["O", 0.0128, 0.701, 0.9194], ["O", 0.8379, 0.2723, 0.7532], ["O", 0.4856, 0.9885, 0.6292], ["O", 0.5735, 0.6828, 0.9135], ["O", 0.8553, 0.9894, 0.6715], ["O", 0.1301, 0.2425, 0.9109], ["Al", 0.0073, 0.8513, 0.942], ["Nb", 0.8339, 0.3299, 0.6577], ["O", 0.2934, 0.6586, 0.9647], ["O", 0.6297, 0.3102, 0.8514], ["Al", 0.1829, 0.5245, 0.8156], ["O", 0.6738, 0.8467, 0.6261], ["O", 0.1021, 0.8278, 0.8342], ["Nb", 0.9126, 0.9926, 0.711], ["O", 0.8415, 0.7975, 0.9189], ["O", 0.5332, 0.0356, 0.7507], ["O", 0.4723, 0.032, 0.8823], ["O", 0.7659, 0.6918, 0.8696], ["O", 0.3238, 0.4984, 0.8824], ["Al", 0.2069, 0.332, 0.7045], ["O", 0.2437, 0.1042, 0.8672], ["Al", 0.6837, 0.0029, 0.9456], ["O", 0.305, 0.6306, 0.6292], ["O", 0.8502, 0.2367, 0.844], ["O", 0.5293, 0.9947, 0.9625], ["Al", 0.9999, 0.1575, 0.6517]]}, "definitions": "The barrier for holes is the channel's valence edge less the insulator's, and that for electrons is the insulator's conduction edge less the channel's. By our own rule, the glass's valence edge passes over one filled level for every 20 anions, which in oxides usually puts it 0.2 to 0.7 eV under the highest, and with nitrogen can put it further. Its conduction edge passes over up to as many empty levels that are spread over fewer than ten atoms.", "run_times": ["r²SCAN and HSE06 on the channel's crystal (8 atoms): 8 s on 16 vCPUs (Intel Xeon).", "melt, quench and vibrations of the glass with PET-MAD, 6 runs (108 atoms): 1,263 to 2,820 s each on 4 vCPUs (AMD EPYC, Intel Xeon).", "r²SCAN relaxation of the glass in the DFT code, 6 runs (108 atoms): 169 to 514 s each on 16 vCPUs (AMD EPYC, Intel Xeon).", "levels of the glass in the DFT code, once with HSE06 and twice with dielectric-dependent PBE0, 6 runs (108 atoms): 266 to 486 s each on 16 vCPUs (AMD EPYC, Intel Xeon).", "melt and quench of the insulator on the channel with PET-MAD, 10 runs (282 atoms): 1,141 to 1,993 s each on 16 vCPUs (AMD EPYC).", "r²SCAN relaxation of the stack in the DFT code, 10 runs (378 atoms): 244 to 596 s each on 16 vCPUs (AMD EPYC, Intel Xeon)."]}